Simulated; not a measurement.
{"step": "CH3NC(CH3)NCH* → CH3NC(CH3)NC* + H*", "face": "Co(0001)", "about": "Part of a network of reactions for the thermal atomic layer deposition of Co on itself. The slab was cut from the crystal at rev-vdW-DF2's lattice (a = 2.478, c = 4.003 Å), and is 6.0 Å thick, with its lowest 50% of atoms held. It's a magnet in rev-vdW-DF2, with up to 1.7 μB on an atom, and the learned potentials that proposed its structures take no spin. In rev-vdW-DF2's tests of this slab with Cl, CO and an adatom, a finer k-mesh than the energies' moved an energy of adsorption by up to 0.02 eV (1.2%), a wider cell (where the site was the same) by 0.01 eV (0.7%), and more held layers by 0.02 eV (0.9%), where the percentages are of those energies' mean size. r²SCAN+rVV10 makes the clean slab a stronger magnet than rev-vdW-DF2 does (1.80 μB an atom against 1.67), and can stand apart on it: counted from CH₄ and H₂, it puts a C atom 0.67 eV higher, against at most 0.13 on the pure metals without spin.", "method": "Plane-wave PAW DFT in our DFT code. rev-vdW-DF2 made the structures and vibrations, from starts that learned potentials proposed, and r²SCAN+rVV10, optB88-vdW and RPBE are single points on those structures. optB88-vdW is close kin to rev-vdW-DF2, so their agreement shows little, and RPBE has no dispersion, so it binds large fragments too weakly. A star marks what is adsorbed. Each fragment is alone in its cell on a clean face, where a film that grows is crowded and rough. Energies are electronic, with no zero-point energy unless they say so. The slab is Co64, with its lowest 32 atoms held, in a cell of 0.85 nm² by 25 Å, with a dipole correction. Its k-mesh is 2×2 shifted for structures and 3×3 shifted for energies, which are extrapolated from a Gaussian smearing of 0.2 eV. Each energy had a search for lower electronic states. rev-vdW-DF2's also tested for a magnet, and the other methods have spin only where it found one. Wavenumbers are with the slab held still, so by the reduced mass the stretch of a bond to one of its atoms is too low, by up to about half where that atom is much the lighter. Reactants and products are each at their lowest found, and apart, from runs that aren't among those timed here. Atoms count as bonded within 1.22 times the sum of their covalent radii plus 0.1 Å, and hollows of different stacking aren't told apart.", "search": "The learned potential PET-MAD began 18 scans and 40 guesses with the bonds half made, and refined the lowest, which it also tried at 24 other places. Another learned potential climbed from 32 copies of the lowest tops. DFT tried 3 of the lowest paths, and a lower one may exist. Moves between sites and conformers are taken to be faster than the step. One calculator jumped between all these structures, which is the likely cause of any warning on its trajectory's energy.", "known_errors": ["Against 15 barriers of small molecules on Ru, Rh, Ir and NiAl, derived from measurements (three are those of functionals that match molecular beams, one of them RPBE), the mean absolute error was 0.41 eV (46% of the mean size) in rev-vdW-DF2, 0.50 (55%) in r²SCAN+rVV10, 0.35 (39%) in optB88-vdW and 0.16 (18%) in RPBE. On average rev-vdW-DF2 put the 7 from the gas 0.56 eV (77%) too low, the 5 splittings on the surface 0.29 eV (31%) too low and the 3 recombinations 0.28 eV (22%) too high. In rev-vdW-DF2, 29 differences between them of over 0.2 eV (0.87 on average) were 58% off, and 86% had the right sign. So rev-vdW-DF2 missed our pass mark (0.2 eV and 25%, with differences under 50% off and 85% right in sign). RPBE met it. Trends between faces are barely tested. No measured case had a halogen, a precursor or a large ligand, or was on Mo or a silicide.", "A random 162 steps were searched again on PET-MAD alone, about three times as hard and from another seed. In rev-vdW-DF2 its top was over 0.1 eV lower (about 14% of a typical barrier) in 24, and that much higher in 11. Only 10 of the lower ones were converged saddles that lead to the products, and those were at most 0.5 eV lower.", "As a test of the program alone, VASP made r²SCAN+rVV10 single points on the same structures for 1099 steps of smaller fragments without spin. Its barriers differed from our DFT code's by a mean 0.004 eV (0.6% of their mean size), and by at most 0.03."], "outcome": "The top is a saddle that was converged on DFT's forces, with a negative curvature along its mode. DFT relaxations from its two sides gave the structures before and after it. Those could stop at 0.05 eV/Å, so either may be a shelf and no true minimum.", "top_above_the_reactants_eV": {"rev-vdW-DF2": 1.0, "r²SCAN+rVV10": 1.31, "optB88-vdW": 1.11, "RPBE": 1.42, "range": "0.42 eV, 35% of their mean size (0.31 eV without RPBE)"}, "reaction_energy_eV": {"rev-vdW-DF2": -0.18, "r²SCAN+rVV10": -0.09, "optB88-vdW": -0.19, "RPBE": -0.34, "range": "0.25 eV, 125% of their mean size (0.10 eV without RPBE)", "signs": "agree"}, "rates": {"about": "By transition-state theory, at kT/h over the highest in free energy of the top and the two sides, with no tunnelling, diffusion or count of equivalent paths. Where two fragments meet, a constant is per site, and is to be multiplied by both coverages. The adsorbate's atoms vibrate harmonically on a rigid slab, with imaginary modes and those under 50 cm⁻¹ raised to that, which understates the entropy of what is loosely bound.", "°C": [200, 300, 400], "forward": {"rev-vdW-DF2_zero_point_change_to_the_top_eV": -0.18, "rev-vdW-DF2_prefactor_over_the_top_at_300_°C_per_s": "7.4e+11", "log10_rate_constant_per_s": {"rev-vdW-DF2": [3.0, 4.6, 5.7], "r²SCAN+rVV10": [-0.3, 1.9, 3.4], "optB88-vdW": [1.9, 3.7, 4.9], "RPBE": [-1.4, 0.9, 2.6], "range": [4.4, 3.7, 3.1], "range_without_RPBE": [3.3, 2.7, 2.3]}}, "backward": {"rev-vdW-DF2_zero_point_change_to_the_top_eV": -0.06, "rev-vdW-DF2_prefactor_over_the_top_at_300_°C_per_s": "7.7e+11", "log10_rate_constant_per_s": {"rev-vdW-DF2": [-0.2, 2.0, 3.5], "r²SCAN+rVV10": [-2.4, 0.1, 1.9], "optB88-vdW": [-1.4, 1.0, 2.6], "RPBE": [-6.3, -3.1, -0.8], "range": [6.1, 5.1, 4.3], "range_without_RPBE": [2.2, 1.9, 1.6]}}}, "in_rev-vdW-DF2": {"apart": {"CH3NC(CH3)NCH*": "C to 2 Co; N to 2 Co; N to 1 Co", "CH3NC(CH3)NC*": "C to 3 Co; N to 1 Co", "H*": "H to 3 Co"}, "along_the_path": {"before": {"eV_against_the_top_on_the_structures_mesh": -0.34, "parting_C1–H2_Å": 1.12, "bonded": "C to 3 Co; N to 1 Co; C to 1 Co; N to 2 Co"}, "top": {"eV_against_the_top_on_the_structures_mesh": 0.0, "parting_C1–H2_Å": 1.62, "bonded": "C to 3 Co; H to 1 Co; N to 1 Co; C to 1 Co; N to 2 Co"}, "after": {"eV_against_the_top_on_the_structures_mesh": -0.55, "parting_C1–H2_Å": 2.61, "bonded": "C to 3 Co; H to 3 Co; N to 1 Co; C to 1 Co; N to 2 Co"}}, "at_the_top": {"bonds_to_the_slab_Å": {"C1–Co(s)": [1.8, 1.89, 1.95], "H2–Co(s)": [1.53], "N3–Co(s)": [2.1], "C4–Co(s)": [2.03], "N9–Co(s)": [1.94, 1.97]}, "own_bonds_Å": {"C1–N3": 1.33, "N3–C4": 1.45, "C4–C5": 1.51, "C4–N9": 1.46, "N9–C10": 1.48}, "bader_charge_e": -1.04, "bader_charges_e": {"C1": 0.08, "N3": -1.01, "C4": 0.49, "C5": 0.03, "N9": -0.98, "C10": 0.3}, "work_function_eV": {"clean": 5.21, "with_it": 4.45}, "d_band_centre_of_the_bonded_atoms_when_clean_eV": -1.39, "moment_of_the_cell_μB": {"clean": 106.89, "with_it": 103.49}, "largest_move_of_a_slab_atom_Å": 0.18, "wavenumbers_cm-1": "752i 110 135 171 217 221 250 257 279 287 312 343 447 498 534 584 671 748 851 981 998 1066 1098 1104 1164 1270 1344 1380 1404 1417 1420 1434 1825 2898 2916 2971 2979 2998 3033", "structure_Å": "C1 0.00 0.00 1.19; H2 -0.36 1.52 1.62; N3 -0.54 -0.94 1.97; C4 0.24 -2.16 1.92; C5 -0.06 -3.12 3.04; H6 0.19 -2.66 4.02; H7 0.52 -4.05 2.93; H8 -1.12 -3.37 3.05; N9 1.64 -1.88 1.60; C10 2.49 -1.55 2.76; H11 3.48 -1.22 2.41; H12 2.02 -0.73 3.34; H13 2.62 -2.43 3.41; Co(s) -1.35 -0.81 0.04; Co(s) 1.34 -0.70 0.06; Co(s) -0.08 1.44 0.12; Co(s) -0.14 -2.91 0.08; Co(s) 2.38 -2.88 0.11"}}, "run_times": ["a search for a fragment's poses with the learned potential PET-MAD (77 atoms): 620 s on 16 vCPUs (Intel Xeon).", "a search for a step's saddles with the learned potential PET-MAD (77 atoms): 824 s on 16 vCPUs (AMD EPYC).", "rev-vdW-DF2 search for a saddle and its ends in our DFT code, with the learned potential PET-MAD choosing the steps, 2 runs (77 atoms): 366 to 2,329 s each on 16 vCPUs (AMD EPYC, Intel Xeon).", "rev-vdW-DF2 relaxation of a slab in our DFT code (64 atoms): 82 s on 16 vCPUs (Intel Xeon).", "rev-vdW-DF2 single point on a slab in our DFT code, with a search for lower electronic states, 3 runs (64 to 77 atoms): 125 to 431 s each on 16 vCPUs (AMD EPYC, Intel Xeon).", "r²SCAN+rVV10 single point on a slab in our DFT code, with a search for lower electronic states, 2 runs (64 to 77 atoms): 301 to 520 s each on 16 vCPUs (AMD EPYC).", "optB88-vdW single point on a slab in our DFT code, with a search for lower electronic states, 2 runs (64 to 77 atoms): 136 to 376 s each on 16 vCPUs (AMD EPYC, Intel Xeon).", "RPBE single point on a slab in our DFT code, with a search for lower electronic states, 2 runs (64 to 77 atoms): 103 to 198 s each on 16 vCPUs (AMD EPYC).", "searches for saddles and their ends with a learned potential, and not DFT (77 atoms): 26 s on one shared H100.", "rev-vdW-DF2 force constants of an adsorbate by finite differences in our DFT code, 3 runs (77 atoms): 609 to 1,170 s each on 16 vCPUs (AMD EPYC, Intel Xeon)."]}